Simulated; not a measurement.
{"formula": "SrCdOS", "space_group": "P6_3mc", "property": "band gap", "method": {"name": "HSE06, without phonons or spin–orbit coupling, but for the values that name the coupling", "program": "dft", "known_error": "In our tests on 150 semiconductors to which it gave 1 to 4 eV, HSE06 missed the measured gap by 0.3 eV on average, and was up to about 1 eV too narrow in ionic ones."}, "values": {"band_gap_eV": 3.0, "gap_type": "direct", "valence_top_at": "Γ", "conduction_bottom_at": "Γ", "least_direct_gap_eV": 3.0, "band_gap_with_spin_orbit_eV": 2.98}, "structure": {"cell": {"a": 4.03, "c": 12.288}, "sites": [["Sr", "2b", "1/3", "2/3", 0], ["Cd", "2a", 0, 0, 0.2336], ["O", "2a", 0, 0, 0.0612], ["S", "2b", "1/3", "2/3", 0.3217]], "relaxed_in": "r²SCAN", "starting_structure": "a calculated one from the Open Quantum Materials Database"}, "ground_state": {"method": "r²SCAN", "program": "dft", "energy_above_hull_meV_per_atom": 0, "band_gap_eV": 2.4, "magnetic_order": "none"}, "notes_on_the_results": {"notes": ["The gap with spin–orbit coupling is HSE06's, less the 0.02 eV that the coupling takes from the gap in r²SCAN on this structure."]}, "run_times": {"this_property": ["HSE06 single point (8 atoms, 72 k-points): 25 s on 16 vCPUs (AMD EPYC).", "r²SCAN+SOC single point with band energies (8 atoms, 72 k-points, with a search for the band edges over many further k-points): 16 s on 16 vCPUs (Intel Xeon).", "Together these used 11 vCPU-minutes.", "Of these, the runs added for a study of the band edges with spin–orbit coupling (methods run: r²SCAN+SOC) used 4.3 vCPU-minutes.", "A calculation may also rest on runs that weren't added for it."]}}